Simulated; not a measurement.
{"formula": "MnB4", "space_group": "Pnnm", "property": "a first look at the mean thermal expansion and, from orthorhombic up, each axis's", "method": {"name": "quasi-harmonic phonons in a learned potential, starting from the crystal as relaxed in r²SCAN", "program": "the learned potential PET-OMat", "settings": {"potential": "PET-OMat"}, "run_in": "PET-OMat", "by_quantity": ["bulk modulus: PET-OMat, Reuss's bound at 300 K, on a structure that the potential relaxed and DFT didn't", "Grüneisen parameter: PET-OMat, quasi-harmonic to first order, on a structure that the potential relaxed and DFT didn't, at 300 K", "heat capacity: PET-OMat, quasi-harmonic to first order, at constant pressure, on a structure that the potential relaxed and DFT didn't, at 300 K", "linear thermal expansion: PET-OMat, quasi-harmonic to first order, on a structure that the potential relaxed and DFT didn't, at 300 K; a mean over directions", "mean linear thermal expansion: PET-OMat, quasi-harmonic to first order, on a structure that the potential relaxed and DFT didn't; a mean over directions"], "in_general": "The potential, not DFT, relaxes the crystal, whose phonons are calculated with it pulled and pushed. Grüneisen's relation gives the expansion, at the volume of 0 K. A potential's phonons can change erratically with strain. Which axis expands most is often wrong. The potential gives the forces and stresses. Our own scripts relax the crystal and take its compliance and force constants by finite differences, phonopy interpolates those, and the scripts sum over the modes.", "caveats": ["This first-order formula was chosen here over the full quasi-harmonic one because it matched measured expansions better, and this crystal may have been among those compared."]}, "caution": "Some of these results are doubtful; see the notes after them.", "structure": {"cell": {"a": 4.594, "b": 5.336, "c": 2.938}, "sites": [["Mn", "2a", 0, 0, 0], ["B", "4g", 0.1666, 0.3691, 0], ["B", "4g", 0.2345, 0.6835, 0]], "relaxed_in": "r²SCAN", "starting_structure": "a calculated one from the Materials Project"}, "values": {"mean_linear_thermal_expansion_at_300_K_by_a_learned_potential_in_10⁻⁶/K": 5.3, "mean_linear_thermal_expansion_from_300_to_1000_K_by_a_learned_potential_in_10⁻⁶/K": 7.4, "mean_Grüneisen_parameter_at_300_K_by_a_learned_potential": 1.11, "thermal_pressure_coefficient_at_300_K_by_a_learned_potential_in_MPa/K": 3.73, "Reuss_bulk_modulus_at_300_K_by_a_learned_potential_in_GPa": "232.4 (and 244.6 at 0 K without vibrations)", "heat_capacity_at_constant_pressure_at_300_K_by_a_learned_potential_in_J/(K·mol_of_atoms)": 14.8, "thermal_expansion_along_a_at_300_K_by_a_learned_potential_in_10⁻⁶/K": 4.9, "thermal_expansion_along_b_at_300_K_by_a_learned_potential_in_10⁻⁶/K": 3.8, "thermal_expansion_along_c_at_300_K_by_a_learned_potential_in_10⁻⁶/K": 7.2}, "notes_on_the_results": {"notes": ["Thermal expansion, quasi-harmonic to first order, in the learned potential PET-OMat, which learned PBE. The potential itself relaxed the crystal, to 7.18 Å³ per atom, and every value here is for that structure, which DFT didn't relax. The phonons are on a dense mesh, with the crystal pulled and pushed a little. The axes are those of its cell in Pnnm, with a = 4.67, b = 5.40 and c = 2.84 Å. The values along them are very unsure: the length of our pulls alone can part two equivalent directions by 10 × 10⁻⁶/K, as it did when hcp Zr was treated as orthorhombic. It leaves out electrons, spins, defects, melting and other changes of phase, and any anharmonicity beyond the modes' shift with strain. PET-OMat takes no spins as input, and learned mostly from parallel ones.", "At 300 K the mean linear coefficient is 5.3 × 10⁻⁶/K: 4.9 along a, 3.8 along b and 7.2 along c. The mean coefficient is 1.4 at 100 K, 3.5 at 200 K, 6.4 at 400 K, 7.1 at 500 K, 7.8 at 700 K, 8.2 at 1000 K and 8.4 at 1300 K, and averages 7.4 from 300 to 1000 K. The modes and the stiffness are kept as at 0 K, so a real crystal's coefficient usually rises further when hot.", "At 300 K the coefficient is the mean Grüneisen parameter, 1.11, times the heat capacity, 3.37 J/(K cm³), over three times the bulk modulus, 234.5 GPa by Reuss's bound, all at the volume that zero-point motion gives at 0 K. The first two multiply to the thermal pressure coefficient, by which the pressure rises at fixed volume: 3.73 MPa/K.", "The lowest third of the modes, at 302 cm⁻¹ on average and with 56% of their kinetic energy on Mn, have a Grüneisen parameter of 1.19, and add 2.7 × 10⁻⁶/K to the mean coefficient. For the middle third (561 cm⁻¹, 97% on B) those are 0.99 and 1.5, and for the highest (763 cm⁻¹, 99% on B) 1.08 and 1.1.", "If the cell were held, the thermal pressure would grow by 3.65 along a, 4.39 along b and 3.55 along c, in MPa/K. The compliances that turn that into strain, at the volume of 0 K, are S₁₁ = 2.29, S₂₂ = 1.42, S₃₃ = 3.27, S₁₂ = −0.24, S₁₃ = −0.67 and S₂₃ = −0.45 per TPa.", "Zero-point motion changes the static crystal's volume by +0.95%, and warming to 300 K by a further +0.23%. That takes the bulk modulus from the static crystal's 244.6 GPa to 232.4. The heat capacity at 300 K is 14.7 J/(K·mol of atoms) at constant volume, and 14.8 at constant pressure."], "on_the_method": {"caveats": ["The phonons are on a dense mesh, with the crystal pulled and pushed a little. The axes are those of its cell in Pnnm, with a = 4.67, b = 5.40 and c = 2.84 Å. The values along them are very unsure: the length of our pulls alone can part two equivalent directions by 10 × 10⁻⁶/K, as it did when hcp Zr was treated as orthorhombic. It leaves out electrons, spins, defects, melting and other changes of phase, and any anharmonicity beyond the modes' shift with strain."]}}, "run_times": {"this_calculation": ["The learned potential PET-OMat, relaxation (20 atoms): 12 s on 4 vCPUs (AMD EPYC).", "The learned potential PET-OMat, relaxation, and quasi-harmonic phonons in supercells (10-atom unit cell): 2.1 min on 4 vCPUs (AMD EPYC).", "Together these used 9.4 vCPU-minutes."]}}